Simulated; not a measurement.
{"material": "Ag2F", "space_group": "P-3m1 (164)", "method": "Plane-wave PAW DFT in our DFT code, on a perfect, fully ordered crystal, which may really be disordered, or stable only at another pressure or temperature. The main method, r²SCAN, relaxed it at 0 K within its space group, and searched its primitive cell for a lower electronic or magnetic state. Its Fermi surface is in r²SCAN, PBEsol, LAK (the meta-GGA of Lebeda, Aschebrock and Kümmel), HSE06 and r²SCAN with spin–orbit coupling, all from that structure and any moments, with no further search. Spin–orbit coupling is left out unless it's named. The interpolated bands were cut into sheets at a row of energies, for a thermal mean at 295 K, and Chambers's formula was summed over the electrons' semiclassical orbits on them, without magnetic breakdown. Except in any section on phonons, the scattering isn't calculated. Every state is assumed to have either the same mean free path λ or the same relaxation time, whose size then cancels from the weak-field Hall coefficient.", "definitions": "The Hall tensor R is that of E = (R B) × J, and is negative for electrons. Its mean is a third of its trace. The Hall density is 1/|eR|, from that mean, and counts the carriers only for a single round pocket. ρλ is the resistivity times an equal path, and its mean is that of the mean conductivity. The Hall mobility is the size of the mean R over the mean resistivity, so in an anisotropic metal it mixes directions. It's left out where the anisotropy is extreme, or puts it above the mobility for every choice of axes. The ballistic conductance is per area of the named plane. x lies along a, y in the plane of a and b, and z at right angles to both.", "tests": "Our tests, as shares of a Hall tensor's largest component (or of 0.5e-10 m³/C, if that is more), for assumed scattering: in the main method, finer meshes and sheets moved about 4,000 metals' tensors at 0 K by a median 0.3%, about one in 100 by over 10%, and the worst by 56%. Our own sum over the triangles stands in for the orbits where the usual sheets failed, where ρλ differs over tenfold between directions, or where the tensors at 0 and 295 K lie very far apart. In PBEsol, VASP with BoltzTraP2 repeated 131 cells of up to 8 atoms within a median 2.5% for equal paths and 5% for equal times, though a tenth were over about 20% off, and the worst 73%. The finer settings moved the mean transverse magnetoresistance at 100 T nm by a median 0.3% of itself and up to 20%, where it's over 0.001%. HSE06's k-mesh is twice as coarse as the others', and neither it nor the phonons' meshes were tested.", "lab_check": "Our Hall coefficients missed their lab check, which was fixed beforehand for equal paths. In 15 nonmagnetic compounds at room temperature, two of them silicides and none an aluminide, the main method's differed from the measured ones by a median 59%, with one sign wrong, and 5 of 14 elements' signs were wrong too. For equal times the compounds' differed by 57%, with no sign wrong. With the phonons' own scattering they differed by 39%, with no sign wrong, in the 14 that gave a value. Most of the measurements are of films or were read off figures, and three doubtful ones were left out. Other studies of three of our worst misses, which we looked for only afterwards, differ from those used by up to tenfold and lie nearer to ours, so these figures may overstate our errors up to twofold.", "doubts": ["Some of these results are doubtful; see the notes after them."], "with_the_phonons'_scattering": {"method": "The linearised Boltzmann equation was solved at 295 K, at each functional's own 0 K lattice and without spin–orbit coupling, with harmonic phonons and their couplings from density-functional perturbation theory. It leaves out thermal expansion, anharmonicity, defects and all other scattering. The mean free path is ρλ over the resistivity, averaged over three axes.", "by_method": {"r²SCAN": {"Hall_coefficient_1e-10_m3_C": {"field along a": -6.16, "field along c": -2.58, "mean": -4.96}, "resistivity_uohm_cm": {"along a": 10.7, "along c": 76.5, "mean": 15.0}, "mean_free_path_nm": 15.0, "Hall_mobility_cm2_V_s": 33.0, "cell_lengths_A": [2.996, 2.996, 5.721]}, "PBEsol": {"Hall_coefficient_1e-10_m3_C": {"field along a": -5.73, "field along c": -2.4, "mean": -4.62}, "resistivity_uohm_cm": {"along a": 9.87, "along c": 52.1, "mean": 13.5}, "mean_free_path_nm": 15.9, "Hall_mobility_cm2_V_s": 34.0, "cell_lengths_A": [2.945, 2.945, 5.74]}, "RPBE": {"Hall_coefficient_1e-10_m3_C": {"field along a": -6.1, "field along c": -2.82, "mean": -5.01}, "resistivity_uohm_cm": {"along a": 21.4, "along c": 153.0, "mean": 30.0}, "mean_free_path_nm": 7.89, "Hall_mobility_cm2_V_s": 17.0, "cell_lengths_A": [3.132, 3.132, 5.829]}}, "the_resistivity's_lab_check": "This method missed its lab check. At room temperature the main method differed from the measured phonon-limited resistivities of 10 compounds by a factor of 1.6 on average (7 too low). Studies of one compound can differ by 70%. It differed from 16 less certain values, most of which include defects' resistance, by a factor of 1.9 on average (15 too low)."}, "Hall_coefficient_at_295_K_for_assumed_scattering_1e-10_m3_C": {"r²SCAN": {"equal_mean_free_paths": {"field along a": -1.58, "field along c": -2.72, "mean": -1.96}, "equal_relaxation_times": {"field along a": -5.88, "field along c": -2.86, "mean": -4.87}}, "PBEsol": {"equal_mean_free_paths": {"field along a": -1.72, "field along c": -2.7, "mean": -2.04}, "equal_relaxation_times": {"field along a": -6.01, "field along c": -2.92, "mean": -4.98}}, "LAK": {"equal_mean_free_paths": {"field along a": -1.55, "field along c": -2.73, "mean": -1.95}, "equal_relaxation_times": {"field along a": -5.71, "field along c": -2.83, "mean": -4.75}}, "HSE06": {"equal_mean_free_paths": {"field along a": -1.55, "field along c": -2.73, "mean": -1.95}, "equal_relaxation_times": {"field along a": -5.31, "field along c": -2.79, "mean": -4.47}}, "r²SCAN with spin–orbit coupling": {"equal_mean_free_paths": {"field along a": -1.58, "field along c": -2.72, "mean": -1.96}, "equal_relaxation_times": {"field along a": -5.87, "field along c": -2.86, "mean": -4.87}}}, "its_mean_for_equal_paths": {"sign": "All 5 methods with a value have it negative, though they share that assumption.", "range_across_methods_1e-10_m3_C": 0.09, "as_percent_of_their_mean_size": 4.6}, "from_that_mean": {"r²SCAN": {"sign": "as of electrons", "Hall_density_1e22_per_cm3": 3.19, "Hall_density_per_atom": 0.473, "Hall_mobility_for_each_nm_of_path_cm2_V_s": 0.832}, "PBEsol": {"sign": "as of electrons", "Hall_density_1e22_per_cm3": 3.05, "Hall_density_per_atom": 0.453, "Hall_mobility_for_each_nm_of_path_cm2_V_s": 0.886}, "LAK": {"sign": "as of electrons", "Hall_density_1e22_per_cm3": 3.21, "Hall_density_per_atom": 0.475, "Hall_mobility_for_each_nm_of_path_cm2_V_s": 0.821}, "HSE06": {"sign": "as of electrons", "Hall_density_1e22_per_cm3": 3.2, "Hall_density_per_atom": 0.475, "Hall_mobility_for_each_nm_of_path_cm2_V_s": 0.821}, "r²SCAN with spin–orbit coupling": {"sign": "as of electrons", "Hall_density_1e22_per_cm3": 3.19, "Hall_density_per_atom": 0.472, "Hall_mobility_for_each_nm_of_path_cm2_V_s": 0.833}}, "by_band_in_r²SCAN_for_equal_paths": {"about": "The bands near the Fermi level, upwards in energy, but for those with next to no part. Two that a screw axis sticks together on a face of the zone count as one.", "bands": [{"percent_of_the_conductivity": 100.0, "part_of_the_mean_Hall_coefficient_1e-10_m3_C": -1.96}]}, "magnetoresistance": {"about": "The rise of the resistivity in a field, in % and to no finer than 0.001, for equal paths. It depends only on the field times the path. A mean is over fields and currents along x, y and z. These values have no lab check.", "transverse_mean": {"r²SCAN": {"100 T nm": 0.13, "1000 T nm": 10.0}, "PBEsol": {"100 T nm": 0.14, "1000 T nm": 10.0}, "LAK": {"100 T nm": 0.13, "1000 T nm": 11.0}, "HSE06": {"100 T nm": 0.13, "1000 T nm": 11.0}, "r²SCAN with spin–orbit coupling": {"100 T nm": 0.13, "1000 T nm": 10.0}}, "longitudinal_mean": {"r²SCAN": {"100 T nm": 0.031, "1000 T nm": 2.5}, "PBEsol": {"100 T nm": 0.034, "1000 T nm": 2.7}, "LAK": {"100 T nm": 0.029, "1000 T nm": 2.3}, "HSE06": {"100 T nm": 0.028, "1000 T nm": 2.3}, "r²SCAN with spin–orbit coupling": {"100 T nm": 0.031, "1000 T nm": 2.5}}, "in_r²SCAN_at_100_T_nm": {"field along x": {"current along x": 0.007, "current along y": 0.005, "current along z": 0.37}, "field along y": {"current along x": 0.005, "current along y": 0.007, "current along z": 0.37}, "field along z": {"current along x": 0.006, "current along y": 0.006, "current along z": 0.079}}}, "Fermi_surface": {"r²SCAN": {"rho_lambda_1e-16_ohm_m2": {"along a": 17.0, "along c": 101.0, "mean": 23.5}, "mean_speed_1e5_m_s": 11.0, "ballistic_conductance_1e15_S_m2": {"(0001)": 0.159, "(10-10)": 0.386, "(11-20)": 0.394, "(10-11)": 0.361}}, "PBEsol": {"rho_lambda_1e-16_ohm_m2": {"along a": 17.2, "along c": 73.0, "mean": 23.1}, "mean_speed_1e5_m_s": 10.2, "ballistic_conductance_1e15_S_m2": {"(0001)": 0.19, "(10-10)": 0.387, "(11-20)": 0.395, "(10-11)": 0.366}}, "LAK": {"rho_lambda_1e-16_ohm_m2": {"along a": 16.9, "along c": 120.0, "mean": 23.7}, "mean_speed_1e5_m_s": 11.3, "ballistic_conductance_1e15_S_m2": {"(0001)": 0.145, "(10-10)": 0.385, "(11-20)": 0.393, "(10-11)": 0.359}}, "HSE06": {"rho_lambda_1e-16_ohm_m2": {"along a": 16.9, "along c": 123.0, "mean": 23.7}, "mean_speed_1e5_m_s": 12.7, "ballistic_conductance_1e15_S_m2": {"(0001)": 0.144, "(10-10)": 0.385, "(11-20)": 0.393, "(10-11)": 0.359}}, "r²SCAN with spin–orbit coupling": {"rho_lambda_1e-16_ohm_m2": {"along a": 17.0, "along c": 100.0, "mean": 23.5}, "mean_speed_1e5_m_s": 10.9, "ballistic_conductance_1e15_S_m2": {"(0001)": 0.16, "(10-10)": 0.386, "(11-20)": 0.394, "(10-11)": 0.361}}}, "at_0_K": {"Hall_coefficient_1e-10_m3_C": {"r²SCAN": {"equal_mean_free_paths": {"field along a": -1.58, "field along c": -2.72, "mean": -1.96}, "equal_relaxation_times": {"field along a": -5.88, "field along c": -2.86, "mean": -4.88}}}, "largest_change_of_a_component_with_finer_meshes_and_sheets_in_r²SCAN": {"equal_mean_free_paths": {"1e-10_m3_C": 0.004, "percent_of_the_largest_component": 0.1}, "equal_relaxation_times": {"1e-10_m3_C": 0.012, "percent_of_the_largest_component": 0.2}}}, "copper_calculated_likewise": {"Hall_coefficient_at_295_K_1e-10_m3_C": {"with_the_phonons'_scattering": {"r²SCAN": -0.399, "PBEsol": -0.389, "RPBE": -0.477}, "equal_mean_free_paths": {"r²SCAN": -0.357, "PBEsol": -0.358, "LAK": -0.35, "HSE06": -0.375}, "equal_relaxation_times": {"r²SCAN": -0.452, "PBEsol": -0.453, "LAK": -0.444, "HSE06": -0.472}}, "transverse_magnetoresistance_at_100_T_nm_percent": {"r²SCAN": 0.027, "PBEsol": 0.027, "LAK": 0.027, "HSE06": 0.028}}, "structure_in_r²SCAN": {"conventional_cell": {"lengths_A": [2.9959, 2.9959, 5.7213], "angles_deg": [90.0, 90.0, 120.0]}, "primitive_vectors_A": [[2.9959, 0.0, 0.0], [-1.4979, 2.5945, 0.0], [0.0, 0.0, 5.7213]], "fractional_sites": [["Ag", 0.3333, 0.6667, 0.3067], ["Ag", 0.6667, 0.3333, 0.6933], ["F", 0.0, 0.0, 0.0]]}, "notes_on_the_results": {"doubts": ["In r²SCAN its ρλ differs 6-fold between directions, so a polycrystal's Hall coefficient can lie far from this mean."]}, "run_times": ["r²SCAN relaxation of the crystal, with a search for lower electronic states, in our DFT code (3 atoms): 63 s on 32 vCPUs (Intel Xeon).", "r²SCAN Fermi sheets at 295 K, with their orbits in a magnetic field, in our DFT code (3 atoms): 15 s on 16 vCPUs (AMD EPYC).", "r²SCAN Fermi sheets at 0 K, with their orbits in a magnetic field, in our DFT code, 2 runs (3 atoms): 9 to 45 s each on 16 vCPUs (Intel Xeon).", "PBEsol Fermi sheets at 295 K, with their orbits in a magnetic field, in our DFT code (3 atoms): 34 s on 16 vCPUs (Intel Xeon).", "LAK Fermi sheets at 295 K, with their orbits in a magnetic field, in our DFT code (3 atoms): 17 s on 16 vCPUs (Intel Xeon).", "HSE06 Fermi sheets at 295 K, with their orbits in a magnetic field, in our DFT code (3 atoms): 78 s on 16 vCPUs (Intel Xeon).", "r²SCAN with spin–orbit coupling Fermi sheets at 295 K, with their orbits in a magnetic field, in our DFT code (3 atoms): 44 s on 16 vCPUs (Intel Xeon).", "r²SCAN phonons and their Hall coefficient, in our DFT code (3 atoms): 608 s on 32 vCPUs (Intel Xeon).", "PBEsol relaxation of the crystal, with a search for lower electronic states, in our DFT code (3 atoms): 78 s on 32 vCPUs (AMD EPYC 9755).", "PBEsol phonons and their Hall coefficient, in our DFT code (3 atoms): 265 s on 32 vCPUs (AMD EPYC).", "RPBE relaxation of the crystal, with a search for lower electronic states, in our DFT code (3 atoms): 33 s on 32 vCPUs (AMD EPYC).", "RPBE phonons and their Hall coefficient, in our DFT code (3 atoms): 157 s on 32 vCPUs (AMD EPYC)."]}